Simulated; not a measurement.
{"material": "amorphous Zr₇₀P₂₄Ta₆", "family": "amorphous metals", "design": {"base": "Zr", "second": "Ta", "second_percent": 6, "third": "P", "third_percent": 24, "fourth": null, "fourth_percent": 0}, "nominal_atomic_percent": {"P": 24.0, "Ta": 6.0, "Zr": 70.0}, "method": "The learned potential PET-MAD-S 1.6 cooled 6 melts of about 100 atoms (starting temperature 2500 to 2700 K) at 27 to 30 K/ps, with its pressure corrected to DFT's, to 45% of their starting temperature, and then to 300 K in a few ps. r²SCAN then relaxed each glass's atoms and volume at 0 K. So fast a quench leaves more disorder than a real glass has, and the composition may really crystallise or unmix. VASP then calculated the cells in r²SCAN at one k-point, without spin. A cell counts as relaxed if no force is over 0.15 eV/Å. A learned potential proposes how the ions follow a strain, and directions in which it slides are pinned. That can leave one cell's modulus a fifth too high. The moduli are Voigt's averages, an upper bound. Neighbours are counted within the mean of their solid-angle shells (but within 0.4 Å of the sum of their covalent radii for a pair of B or P with B, Si, P or Ge), and their means are over the atoms. The mean bond length averages each kind of bond's median. In the list of neighbours alone, the pairs of Zr with any metal are instead counted up to the first minimum in each pair's radial distribution function, pooled over our metallic glasses: 4.04 Å for Ta–Zr and 4.18 Å for Zr–Zr. Those minima are broad, and cutoffs that were 0.1 Å shorter would lower the count around Zr by 2%. The longest of those pairs needn't touch. The solid-angle shells leave out a large atom's furthest neighbours, so the mean coordination number is under this list's average of 12.9, and the mean bond length is shorter than it would be over this list's pairs. Counts up to those minima weren't in the check against measurements. The formation energy is from the elements' crystals and molecules, whose runs had their own cutoff and k-meshes, with no correction.", "check_against_measurements": {"summary": "Against measurements on amorphous metals, this method's mean error, and its root-mean-square error in a change, were: density 3% high and 9% (31 cases); Young's modulus 9% low and 17% (58 cases, and 2 with no value). Over amorphous materials of all sorts, they were 1% high and 2% for 50 bond lengths, and 1% high and 13% for 53 coordination numbers. No formation energy or thermal conductivity was compared. Magnetisations were compared almost only for alloys rich in Fe, Co and Ni. The spins start parallel, so a dilute alloy can keep a moment here and really be no ferromagnet, as Co₄₅Y₅₅ did, with 0.12 T.", "properties": {"density": {"bar": "missed, with an error in a change of 9%, against a bar of 5.5% and 80% for predicting no change", "least_change_taken_as_resolved": "10%"}, "Young's modulus": {"bar": "missed, with an error in a change of 17% (20% among films), against a bar of 11% and 81% for predicting no change", "least_change_taken_as_resolved": "22%"}}}, "density_g_per_cm3": {"mean": 6.752, "standard_error": 0.006, "cells": 6}, "youngs_modulus_gpa": null, "mean_coordination": {"mean": 11.807, "standard_error": 0.07, "cells": 6}, "mean_bond_length_angstrom": {"mean": 3.067, "standard_error": 0.003, "cells": 6}, "formation_energy_ev_per_atom": {"mean": -0.67, "standard_error": 0.006, "cells": 6}, "reuss_lower_bound_on_youngs_modulus_gpa": null, "neighbours": {"P": {"Ta": {"number": 0.417, "median_distance_angstrom": 2.632}, "Zr": {"number": 8.056, "median_distance_angstrom": 2.733}}, "Ta": {"P": {"number": 1.667, "median_distance_angstrom": 2.632}, "Ta": {"number": 0.944, "median_distance_angstrom": 3.054}, "Zr": {"number": 10.25, "median_distance_angstrom": 3.133}}, "Zr": {"P": {"number": 2.762, "median_distance_angstrom": 2.733}, "Ta": {"number": 0.879, "median_distance_angstrom": 3.133}, "Zr": {"number": 10.752, "median_distance_angstrom": 3.32}}}, "notes_on_the_results": {"why_null": "Values of youngs_modulus_gpa and reuss_lower_bound_on_youngs_modulus_gpa that aren't known to be sound are left out."}, "run_times": ["melt and quench on the learned potential PET-MAD-S 1.6 (with VASP's single points, to correct its pressure), 6 runs (100 atoms): 6,838 to 7,380 s each on 4 vCPUs (AMD EPYC, Intel Xeon).", "r²SCAN relaxation in VASP, 6 runs (100 atoms): 1,083 to 1,791 s each on 16 vCPUs (AMD EPYC, Intel Xeon).", "r²SCAN elastic constants in VASP, 6 runs (100 atoms): 1,133 to 2,007 s each on 16 vCPUs (AMD EPYC, Intel Xeon)."]}